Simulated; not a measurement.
{"formula": "SrCu", "space_group": "P6_3/mmc", "property": "electric field gradients and quadrupole couplings", "method": {"name": "r²SCAN+rVV10", "program": "dft", "known_error": "In our tests on 74 crystals, 83 quadrupole couplings of various elements lay typically 10% from the measured ones, and within 25% four times in five, though small ones can be far off."}, "notes": ["The gradients are for atoms at rest. Vzz is the tensor's principal value of largest size. A coupling is the size of eQVzz/h, for the isotope's tabulated quadrupole moment Q (Stone, IAEA, INDC(NDS)-0833, 2021). A site's number counts its element's sites in the structure's order."], "caution": "Some of these results are doubtful; see the notes after them.", "values": {"sites": {"Sr": {"Vzz_1e21_V_per_m2": -1.17, "asymmetry": 0.0, "isotope": "87Sr", "quadrupole_coupling_size_MHz": 8.65, "highest_NQR_line_MHz": 1.44}, "Cu1": {"Vzz_1e21_V_per_m2": 4.75, "asymmetry": 0.0, "Vzz_axis": "along c", "isotope": "63Cu", "quadrupole_coupling_size_MHz": 25.3, "highest_NQR_line_MHz": 12.6}, "Cu2": {"Vzz_1e21_V_per_m2": 4.75, "asymmetry": 0.0, "Vzz_axis": "along c", "isotope": "63Cu", "quadrupole_coupling_size_MHz": 25.3, "highest_NQR_line_MHz": 12.6}}}, "structure": {"cell": {"a": 4.274, "c": 15.474}, "sites": [["Sr", "4f", "1/3", "2/3", 0.6214], ["Cu", "2b", 0, 0, 0.25], ["Cu", "2c", "1/3", "2/3", 0.25]], "relaxed_in": "r²SCAN+rVV10", "starting_structure": "a calculated one from the Materials Project"}, "ground_state": {"method": "r²SCAN+rVV10", "program": "dft", "energy_above_hull_meV_per_atom": 0, "magnetic_order": "none"}, "notes_on_the_results": {"notes": ["By Löwdin's projections, Cu1's d orbitals hold 9.78 electrons, and dxy + dx²−y² − (dxz + dyz)/2 − dz² is 0.00, with z along the axis of Vzz; Cu2's d orbitals hold 9.78 electrons, and dxy + dx²−y² − (dxz + dyz)/2 − dz² is 0.00, with z along the axis of Vzz. These counts move charge from anions to cations, so they compare only between sites with like neighbours, and to about 0.03 electron. A positive imbalance makes Vzz more positive, but uneven p orbitals, which aren't counted, often outweigh it.", "At Sr, a coarser mesh of k-points may change the gradient by up to a quarter, or by 0.04 × 10²¹ V/m² where it is small.", "The remaining notes are on the crystal's structure and ground state.", "Only estimates put some other structures of this formula higher, so one may still be lower. They rest on stored DFT results in the DFT code's r²SCAN, shifted by a fit to the scale of the DFT code's r²SCAN+rVV10. Only the shift depends on structures that a learned potential relaxed."]}, "run_times": {"this_property": ["r²SCAN+rVV10 single point with electric field gradients, 2 runs (8 atoms): 15 s (1,125 k-points) and 20 s (2,166 k-points) on 16 vCPUs (Intel Xeon).", "r²SCAN+rVV10 single point (8 atoms, 576 k-points): 26 s on 4 vCPUs (AMD EPYC).", "Together these used 11 vCPU-minutes."]}}